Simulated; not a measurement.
{"formula": "Rb4NiF6", "space_group": "R-3c", "property": "relaxed structure and formation energy", "method": {"name": "r²SCAN+U (U = 2.4 eV on Ni)", "program": "dft", "known_error": "On oxides and halides with a U in our tests, it missed measured formation enthalpies by 0.03 eV per atom and volumes by 1% on average. Its competing phases and elements may have used any of our builds. Put on one zero, their energies agreed within 0.13 meV per atom in nine of ten, but about one magnetic run in fifty ended in another state."}, "notes": ["A learned potential took the relaxation's first steps, and DFT finished it. No distortion of lower symmetry was looked for, except any that an order of spins or orbitals brings, so the crystal may be unstable against one.", "The hull is built from a list of measured and predicted phases of these elements, in the same method. Most of those were relaxed by a learned potential and then loosely by DFT, which in a few left the potential's cell as it was.", "The energies of the metals with a U, and of O₂, F₂ and Cl₂, each have a shift that is fitted to measured formation enthalpies.", "In our tests on fluorides of Cr and Co, the method favoured the metal's higher valence by about 0.2 eV per metal atom, which bears on the energy above the hull.", "A label such as Rb1 counts that element's sites, in the structure's order.", "The formation energy is relative to bcc Rb, Ni's fitted energy and F₂'s fitted energy.", "Our list of phases has no other structure of this formula, so none was compared.", "In our tests on five chlorides and bromides, the gap in r²SCAN with a U was up to 1.5 eV too narrow. We have tested no fluoride, whose gap may be several eV too narrow.", "r²SCAN+U can choose the wrong magnetic order, or give one to a crystal that really has none."], "caution": "Some of these results are doubtful; see the notes after them.", "values": {"formation_energy_eV_per_atom": -2.776, "energy_above_hull_meV_per_atom": 16, "band_gap_eV": 5.24, "gap_is_direct": false, "least_direct_gap_eV": 5.28, "density_g_per_cm3": 4.14, "volume_Å3_per_atom": 18.75, "magnetic_order": "ferromagnetic", "kind_of_order_is_decided_in_this_method": false, "net_moment_μB_per_formula_unit": 2.0, "dimensions_of_bonding": 3, "is_polar": false, "nearest_neighbours_Å": {"Ni–F": 2.05, "Rb–F": 2.7}, "neighbours": {"Rb1": "6 F at 2.70 Å", "Rb2": "8 F at 2.81 to 3.01 Å", "Ni": "6 F at 2.05 Å [NiF₆ octahedron]", "F": "1 Ni at 2.05 Å and 5 Rb at 2.70 to 3.01 Å"}, "shortest_distances_of_other_pairs_Å": {"Rb–Ni": 3.3, "Rb–Rb": 3.79}, "lowest_mixture_of_other_formulas": [{"formula": "Rb2NiF4", "space_group": "I4/mmm", "share_of_atoms": 0.636, "formation_energy_eV_per_atom": -2.741, "structure_is_from": "the Materials Project"}, {"formula": "RbF", "space_group": "Fm-3m", "share_of_atoms": 0.364, "formation_energy_eV_per_atom": -2.881, "structure_is_from": "the Materials Project"}], "energy_above_that_mixture_meV_per_atom": 16}, "structure": {"cell": {"a": 10.398, "c": 13.215}, "sites": [["Rb", "6a", 0, 0, 0.25], ["Rb", "18e", 0.3649, 0, 0.25], ["Ni", "6b", 0, 0, 0], ["F", "36f", 0.0195, 0.1696, 0.4106]], "relaxed_in": "r²SCAN+U (U = 2.4 eV on Ni)", "before_relaxation": {"source": "a calculated one from the Alexandria database", "space_group": "R-3c", "cell": {"a": 10.605, "c": 13.346}, "sites": [["Rb", "6a", 0, 0, 0.25], ["Rb", "18e", 0.3661, 0, 0.25], ["Ni", "6b", 0, 0, 0], ["F", "36f", 0.0213, 0.1696, 0.4102]]}}, "notes_on_the_results": {"notes": ["The lowest orders that were compared lie within 1 meV per magnetic atom of each other, so in this method the crystal would order only below about 10 K, if at all, unless other pairs of spins couple more strongly.", "The relaxed crystal is itself among the listed phases, one from Alexandria.", "The magnetic order is undecided, since the lowest states are too close to rank with confidence.", "The gap depends on the order: in r²SCAN+U and on the same k-points, another state, with opposed spins and no net moment, has a gap that is 0.06 eV wider.", "Occupations of the d shells' natural orbitals, out of 1 for each spin, with U = 2.4 eV on Ni: Ni, majority 1.00 × 5 and minority 1.00 × 3, 0.11 × 2.", "The band gap runs from the top of the valence bands at Γ in the minority spin to the bottom of the conduction bands at Γ in the other. The least direct gap within one spin lies at Γ."]}, "run_times": {"relaxation_and_ground_state": ["The learned potential PET-OMat, first guess at the structure, which DFT may not use (22 atoms): 14 s on 4 vCPUs (Intel Xeon).", "r²SCAN+U single point, 4 runs (22 atoms, spin-polarised): from 8 s (3×3×3 k-mesh, light settings) to 22 s (3×3×3 k-mesh) on 4 vCPUs, summing to 47 s.", "r²SCAN+U single point, 6 runs (spin-polarised): from 16 s (22 atoms, 108 k-points) to 36 s (44 atoms, 16 k-points, light settings) on 16 vCPUs (Intel Xeon), summing to 2.1 min.", "r²SCAN+U relaxation (22 atoms, 3×3×3 k-mesh, spin-polarised, 6 steps): 21 s on 16 vCPUs (Intel Xeon).", "r²SCAN+U single point (22 atoms, 3×3×3 k-mesh, light settings): 5 s on 4 vCPUs (AMD EPYC).", "r²SCAN+U single point with band energies, 2 runs (22 atoms, 108 k-points, spin-polarised): 11 s (bands at 23 k-points) and 20 s (bands at 3 k-points) on 16 vCPUs.", "Together these used 53 vCPU-minutes."]}}